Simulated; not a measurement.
{"formula": "La6Ru2Sn", "space_group": "C2/m", "property": "Mössbauer parameters", "of": {"nucleus": "99Ru"}, "method": {"name": "r²SCAN", "program": "dft", "known_error": "In our tests its isomer shifts missed 11 measured ones by 0.06 mm/s on average, of a range of 1.9."}, "notes": ["The parameters are for atoms at rest. Velocities are for the γ ray of 89.4 keV. The coupling is eQVzz, for the excited level's tabulated quadrupole moment Q of +231 mb (Stone, IAEA, INDC(NDS)-0833, 2021).", "The isomer shift is against Ru metal, from the density at the nucleus by a straight line that is fitted to the measured shifts of 11 sites. Four of those are complex ions, which we calculated in salts of our own choice. We haven't compared this nucleus's calculated couplings with measured ones.", "Spin–orbit coupling is left out, which can move the gradients at and beside Sn. In our tests it moved some heavy elements' by next to nothing, and Bi's in Bi₂Se₃ by over half."], "structure": {"cell": {"a": 11.306, "b": 4.998, "c": 9.435, "beta": 96.1}, "sites": [["La", "4i", 0.0967, 0, 0.3621], ["La", "4i", 0.297, 0, 0.8881], ["La", "4i", 0.3961, 0, 0.3208], ["Ru", "4i", 0.2605, 0, 0.6279], ["Sn", "2a", 0, 0, 0]], "relaxed_in": "r²SCAN", "starting_structure": "a calculated one from the Alexandria database"}, "values": {"sites": {"Ru": {"isomer_shift_mm_per_s": 0.03, "quadrupole_coupling_mm_per_s": 0.88, "Vzz_1e21_V_per_m2": 11.4, "asymmetry": 0.33, "Vzz_axis": "towards a neighbouring La"}}}, "ground_state": {"method": "r²SCAN", "program": "dft", "energy_above_hull_meV_per_atom": 77, "magnetic_order": "none"}, "notes_on_the_results": {"notes": ["By Löwdin's projections, Ru's d orbitals hold 7.44 electrons, and dxy + dx²−y² − (dxz + dyz)/2 − dz² is +0.10, with z along the axis of Vzz. These counts move charge from anions to cations, so they compare only between sites with like neighbours, and to about 0.03 electron. A positive imbalance makes Vzz more positive, but uneven p orbitals, which aren't counted, often outweigh it."]}, "run_times": {"this_property": ["r²SCAN single point with electric field gradients, 2 runs (9 atoms): 22 s (784 k-points) and 51 s (1,620 k-points) on 16 vCPUs (AMD EPYC).", "r²SCAN single point (9 atoms, 360 k-points): 19 s on 16 vCPUs (AMD EPYC).", "Together these used 25 vCPU-minutes."]}}